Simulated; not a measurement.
{"formula": "CuGaCr4S8", "space_group": "F-43m", "property": "magnetic ground state among collinear orders", "method": {"name": "r²SCAN", "program": "dft", "known_error": "On insulators without a U in our tests, it told rightly whether a magnet has a net moment or is an antiferromagnet in 124 of 135, missed measured ordered moments by 0.4 μB on average, and gave an order to 9 of 22 that really have none. Its competing phases and elements may have used one too. Put on one zero, their energies agreed within 0.13 meV per atom in nine of ten, but about one magnetic run in fifty ended in another state."}, "notes": ["The moments are spins alone, and a site's is that within a sphere whose radius is about 0.4 of its atom's shortest bond.", "A label such as S2 counts that element's sites, in the structure's order."], "caution": "Some of these results are doubtful; see the notes after them.", "values": {"magnetic_order": "antiferromagnetic", "kind_of_order_is_decided_in_this_method": true, "net_moment_μB_per_formula_unit": 0.0, "site_moments_μB": {"Cr": [2.73, -2.73], "S2": [0.08, -0.08]}, "list_of_orders": [{"order": "the ground state's order (spins opposed in none of the Cr–Cr pairs at 3.41 Å and 2/3 at 3.63 Å)", "energy_meV_per_magnetic_atom": -2.6}, {"order": "parallel spins", "energy_meV_per_magnetic_atom": 0}, {"order": "spins opposed in 2/3 of the Cr–Cr pairs at 3.41 Å and none at 3.63 Å", "energy_meV_per_magnetic_atom": 3.8}, {"order": "spins opposed in half of the Cr–Cr pairs at 3.41 Å and none at 3.63 Å", "energy_meV_per_magnetic_atom": 4.2}]}, "structure": {"cell": {"a": 9.942}, "sites": [["Cu", "4a", 0, 0, 0], ["Ga", "4c", 0.25, 0.25, 0.25], ["Cr", "16e", 0.6283, 0.6283, 0.6283], ["S", "16e", 0.3831, 0.3831, 0.3831], ["S", "16e", 0.8669, 0.8669, 0.8669]], "relaxed_in": "r²SCAN", "starting_structure": "a calculated one from the Materials Project"}, "ground_state": {"method": "r²SCAN", "program": "dft", "energy_above_hull_meV_per_atom": 0}, "notes_on_the_results": {"notes": ["By their coarse meshes of k-points, the list's energies can be several meV off.", "Spins are parallel out to 3.42 Å, and opposed in 2/3 of the Cr–Cr pairs at 3.61 Å. The spins form (100) layers 2.6 Å apart, two up and two down.", "This is the lowest state found from eight collinear starts. The list's distances and energies, per Cr, are from rougher runs with fewer k-points, on the structure relaxed from parallel spins. With the two compared states relaxed and with the full k-points, this state lies 3.4 meV per Cr below parallel spins. The list leaves out further states, from +11.5 up.", "Without a U, the gap in r²SCAN of a compound with moments on an open d shell can be several times too narrow."]}}